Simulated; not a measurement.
{"material": "amorphous SiO₂/largely crystalline HfO₂ with an oxide layer of 75% Y and 25% P", "family": "dipole layers between amorphous silica and largely crystalline hafnia", "design": {"dopant": "P", "codopant": "Y", "share": 75}, "added_cations_1e14_per_cm2": {"P": 1.81, "Y": 5.44}, "method": "Learned potentials made this structure. NEP89 quenched the two films, and PET-MAD relaxed them, and then, with every mass set to 25 u, melted the middle of the stack at 5000 K, held it at 3200 K for 4.5 ps, cooled it to 1400 K in 9 ps and then to 100 K, and relaxed it. r²SCAN at 500 eV (PAW, Γ point, dipole correction) then relaxed it for up to 12 steps, towards 0.12 eV/Å. Atoms tagged 0 stayed where the potentials put them, and those tagged 2 moved as one body. The undoped stacks' and crystalline oxides' values were calculated beforehand in the DFT code, with the same PAW files. A threshold shift is the vacuum step of a blank, which is the same stack with a layer of HfO₂, less this stack's. In trials with P alone, no chain of bonds joined the silica to the hafnia in 3 of 16 cells. The shift of such a cell is that of two separate faces with the oxide between them, and not of a bonded gate stack.", "check_against_measurements": "This method missed its check: for six elements, differences between mean shifts were 0.32 V off, where 0.25 was allowed and predicting no change gives 0.44. That supports a large change's direction, and not its size. The other quantities are unchecked. No measured shift was compared for P. Measured with Y alone, in other stacks: −0.14 V for 0.1 nm of its oxide, and −0.22 V for 0.7 nm (Zheng et al., IEEE Transactions on Electron Devices, 2022).", "limits": "There is no silicon channel, gate metal or fixed charge, and the layer was put at the interface by hand. The potentials have no explicit long-range electrostatics. PET-MAD's energies favour large dipoles more than r²SCAN's do, so it probably exaggerates differences between layers. The slab's free faces can set its gap. The melt's height is fixed by an assumed volume for each oxide, which the added thickness mostly repeats.", "note": "This is one small glass. Its step scatters from glass to glass by 0.6 to 1.2 V, depending on the layer, so only the mean of many is a prediction. A state's shares are as the DFT code divides it among the atoms, and another division would give other shares.", "zero_of_the_shifts": "The blank only adds HfO₂ to HfO₂, which should shift nothing, yet its vacuum step lies 0.26 ± 0.05 V from that of the stack with no layer, for an unknown cause. So the zero of these shifts is unsure by about that much, and those from the blank were mostly more negative than the measured ones.", "threshold_shift_of_all_cells_V": {"mean": -0.339, "standard_error": 0.076, "cells": 128, "mean_from_the_stack_with_no_layer": -0.074}, "r2SCAN": {"vacuum_step_hafnia_less_silica_eV": -0.935, "slab_gap_eV": 4.467, "highest_filled_state_shares": {"O": 0.95, "Si": 0.0, "Hf": 0.04, "Y": 0.01, "P": 0.0}, "lowest_empty_state_shares": {"O": 0.42, "Si": 0.0, "Hf": 0.57, "Y": 0.01, "P": 0.0}, "threshold_shift_V": -0.649, "largest_force_left_eV_per_angstrom": 0.777, "dopants": {"P": {"effective_coordination_number": 3.97, "oxygen_bond_angstrom": 1.539, "share_of_its_oxygens_on_Si": 0.12, "share_of_its_oxygens_on_Hf": 0.5}, "Y": {"effective_coordination_number": 5.39, "oxygen_bond_angstrom": 2.268, "share_of_its_oxygens_on_Si": 0.09, "share_of_its_oxygens_on_Hf": 0.74}}, "Si_O_Si_bridges": 47, "oxygens_on_one_Si": 3, "O_O_bonds": 0}, "structure_from_the_learned_potentials": {"cell_angstrom": [10.5, 10.5, 30.0], "elements": "O O Si O O O O Si O O O Si O O O Si O Si Si O O O O O O O Si O Si Si O O O Si O O Si O Si O Si O O O O Si O O Si O Si O O O O Si O O Si O O Si Si O O Si Si O Si Si O O O Hf O Hf O Hf Hf Hf Hf Hf O O O O O Hf O O O O O O O Hf O Hf O Hf O Hf O O Hf O Hf O Hf O O O Hf O O O O Hf O O O O O Hf O Hf Hf O O O Hf O Hf O O O O Hf O Hf O O O O O O O O O Y O O O O Y Y O O O O O Y P Y Y P", "tags": "0111011001111001111101001101100101010000011001100000110001111011000011011112221212222212111212112221222111221211112221221212112112111111222221211111111111111111111111", "positions_angstrom": [[8.967, 6.445, 8.473], [10.312, 10.242, 13.672], [1.464, 3.309, 12.15], [5.104, 6.786, 10.031], [9.405, 0.626, 8.359], [9.06, 6.547, 12.47], [9.184, 4.812, 10.537], [9.169, 3.607, 6.604], [5.308, 5.463, 5.645], [5.636, 3.297, 13.243], [7.742, 9.216, 12.71], [7.834, 7.611, 12.218], [4.004, 8.152, 11.997], [7.286, 8.563, 8.237], [1.901, 3.538, 7.886], [0.65, 0.262, 12.422], [8.4, 0.319, 10.702], [2.027, 4.335, 9.27], [9.639, 10.377, 9.778], [2.838, 9.383, 9.946], [4.008, 9.13, 7.726], [3.588, 4.77, 9.456], [6.119, 5.39, 8.078], [0.86, 5.498, 9.146], [3.642, 0.489, 11.725], [7.678, 1.447, 13.056], [3.455, 10.267, 8.721], [8.166, 4.048, 12.734], [3.135, 9.454, 11.531], [6.698, 5.622, 6.526], [3.082, 10.198, 5.564], [0.358, 0.211, 10.799], [2.336, 0.606, 7.897], [7.508, 0.201, 12.02], [7.866, 4.524, 6.179], [1.053, 1.828, 12.658], [9.377, 0.523, 6.732], [7.292, 7.122, 6.17], [1.704, 3.716, 6.283], [3.676, 7.601, 5.43], [1.979, 0.696, 6.302], [1.843, 9.535, 12.519], [6.304, 7.114, 12.604], [3.804, 6.419, 7.61], [4.608, 0.813, 9.244], [4.433, 3.782, 12.278], [6.046, 0.403, 11.411], [8.884, 2.026, 6.28], [8.414, 7.812, 9.147], [9.402, 3.874, 8.189], [4.685, 5.792, 8.801], [0.396, 0.261, 6.155], [1.665, 3.385, 10.534], [2.928, 3.541, 12.847], [2.661, 4.949, 5.72], [9.754, 5.168, 9.094], [0.123, 4.007, 5.922], [0.317, 4.411, 12.537], [7.206, 2.966, 13.433], [4.49, 5.385, 12.082], [7.743, 7.629, 10.595], [7.172, 8.71, 6.603], [9.343, 4.974, 12.128], [4.716, 2.802, 10.987], [8.358, 9.813, 6.234], [4.127, 9.036, 6.109], [3.829, 6.07, 6.027], [2.122, 2.226, 5.726], [4.97, 6.865, 11.652], [4.79, 1.196, 10.821], [5.762, 9.239, 5.937], [9.686, 8.798, 9.4], [5.47, 6.905, 15.912], [4.162, 6.883, 17.399], [0.255, 4.432, 20.944], [3.846, 9.451, 23.035], [0.345, 5.57, 24.515], [2.093, 1.614, 24.138], [3.979, 3.18, 18.966], [7.342, 4.207, 23.045], [7.249, 8.575, 18.917], [2.094, 6.867, 24.143], [9.084, 5.617, 22.564], [7.346, 8.015, 24.57], [9.082, 0.366, 22.552], [0.344, 8.012, 24.566], [3.736, 9.606, 20.972], [0.344, 4.204, 23.04], [8.622, 2.129, 19.863], [1.957, 3.946, 19.027], [7.249, 4.504, 20.803], [5.597, 8.336, 22.754], [8.068, 2.663, 17.228], [2.093, 5.616, 22.56], [0.358, 9.568, 20.883], [0.064, 3.061, 19.31], [7.342, 2.762, 24.568], [7.344, 9.453, 23.035], [9.09, 3.09, 22.752], [9.272, 0.31, 20.462], [9.093, 8.337, 22.751], [0.343, 9.452, 23.037], [7.338, 0.32, 24.51], [8.94, 10.016, 18.654], [6.482, 8.337, 15.164], [0.468, 6.863, 20.168], [9.09, 1.616, 24.138], [5.592, 3.09, 22.754], [2.004, 5.506, 20.393], [5.595, 5.619, 22.562], [5.56, 4.653, 18.704], [7.602, 8.618, 16.817], [9.137, 7.075, 16.421], [0.646, 6.322, 16.843], [3.845, 0.317, 24.508], [2.096, 3.087, 22.749], [0.344, 2.76, 24.561], [9.164, 6.006, 20.298], [5.591, 0.367, 22.55], [3.844, 8.011, 24.566], [7.342, 3.183, 15.024], [2.094, 8.337, 22.751], [7.417, 9.796, 20.774], [5.596, 6.866, 24.148], [5.807, 2.185, 19.221], [5.742, 5.869, 20.386], [5.592, 1.613, 24.138], [9.14, 4.534, 18.92], [3.924, 4.69, 20.812], [0.336, 0.319, 24.508], [7.323, 3.416, 19.011], [3.48, 1.719, 20.197], [2.116, 0.239, 20.432], [2.139, 0.373, 15.598], [8.882, 7.169, 18.465], [7.429, 7.083, 20.548], [7.341, 5.57, 24.526], [9.093, 6.867, 24.147], [3.841, 2.759, 24.568], [3.844, 4.203, 23.042], [2.091, 0.364, 22.555], [8.834, 4.868, 16.13], [3.844, 5.569, 24.517], [2.848, 6.734, 19.066], [2.126, 10.046, 18.6], [5.347, 9.901, 15.346], [10.376, 8.818, 16.438], [5.571, 7.255, 18.891], [3.009, 8.34, 16.79], [1.413, 9.006, 14.819], [3.005, 5.463, 16.506], [8.266, 7.438, 14.693], [5.7, 9.846, 18.466], [1.185, 4.388, 15.282], [1.156, 8.131, 18.401], [5.406, 0.383, 20.341], [9.703, 2.468, 15.419], [0.506, 1.577, 20.53], [1.749, 6.79, 14.67], [3.565, 2.24, 17.28], [0.302, 1.845, 17.706], [9.433, 0.38, 16.763], [1.656, 5.737, 15.772], [1.686, 2.41, 16.099], [3.947, 10.422, 16.947], [8.594, 3.382, 15.944]]}, "structure_after_r2SCAN": {"cell_angstrom": [10.5, 10.5, 30.0], "elements": "O O Si O O O O Si O O O Si O O O Si O Si Si O O O O O O O Si O Si Si O O O Si O O Si O Si O Si O O O O Si O O Si O Si O O O O Si O O Si O O Si Si O O Si Si O Si Si O O O Hf O Hf O Hf Hf Hf Hf Hf O O O O O Hf O O O O O O O Hf O Hf O Hf O Hf O O Hf O Hf O Hf O O O Hf O O O O Hf O O O O O Hf O Hf Hf O O O Hf O Hf O O O O Hf O Hf O O O O O O O O O Y O O O O Y Y O O O O O Y P Y Y P", "tags": "0111011001111001111101001101100101010000011001100000110001111011000011011112221212222212111212112221222111221211112221221212112112111111222221211111111111111111111111", "positions_angstrom": [[8.967, 6.445, 8.473], [10.253, 10.102, 13.334], [1.39, 3.242, 12.093], [5.14, 6.741, 10.044], [9.405, 0.626, 8.359], [9.07, 6.355, 12.434], [9.139, 4.705, 10.469], [9.169, 3.607, 6.604], [5.308, 5.463, 5.645], [5.474, 3.115, 13.196], [7.241, 9.302, 12.623], [7.904, 7.568, 12.42], [4.054, 8.056, 12.035], [7.286, 8.563, 8.237], [1.901, 3.538, 7.886], [0.692, 0.188, 12.194], [8.699, 0.168, 10.913], [2.023, 4.344, 9.26], [9.731, 10.32, 9.724], [2.943, 9.382, 9.977], [4.008, 9.13, 7.726], [3.568, 4.798, 9.445], [6.119, 5.39, 8.078], [0.86, 5.498, 9.146], [4.092, 0.308, 11.819], [7.619, 1.377, 13.231], [3.455, 10.267, 8.721], [7.975, 3.915, 12.538], [3.32, 9.412, 11.538], [6.698, 5.622, 6.526], [3.082, 10.198, 5.564], [0.583, 0.16, 10.556], [2.336, 0.606, 7.897], [7.528, 0.285, 12.001], [7.866, 4.524, 6.179], [1.076, 1.728, 12.53], [9.377, 0.523, 6.732], [7.292, 7.122, 6.17], [1.704, 3.716, 6.283], [3.676, 7.601, 5.43], [1.979, 0.696, 6.302], [1.985, 9.611, 12.438], [6.334, 6.973, 12.571], [3.804, 6.419, 7.61], [4.608, 0.813, 9.244], [4.295, 3.737, 12.285], [6.428, 1.036, 11.045], [8.884, 2.026, 6.28], [8.414, 7.812, 9.147], [9.402, 3.874, 8.189], [4.685, 5.792, 8.801], [0.396, 0.261, 6.155], [1.673, 3.379, 10.509], [2.796, 3.52, 12.924], [2.661, 4.949, 5.72], [9.754, 5.168, 9.094], [0.123, 4.007, 5.922], [0.173, 4.212, 12.49], [7.068, 2.907, 13.393], [4.417, 5.328, 12.1], [7.923, 7.708, 10.698], [7.172, 8.71, 6.603], [9.231, 4.817, 12.057], [4.438, 2.834, 10.935], [8.358, 9.813, 6.234], [4.127, 9.036, 6.109], [3.829, 6.07, 6.027], [2.122, 2.226, 5.726], [5.004, 6.768, 11.664], [4.875, 1.286, 10.76], [5.762, 9.239, 5.937], [9.731, 8.776, 9.253], [5.2, 7.11, 15.397], [4.062, 7.066, 17.01], [0.22, 4.679, 20.566], [3.802, 9.718, 22.647], [0.301, 5.836, 24.127], [2.049, 1.881, 23.751], [3.965, 3.421, 18.604], [7.298, 4.474, 22.657], [7.194, 8.817, 18.477], [2.051, 7.133, 23.755], [9.04, 5.884, 22.176], [7.302, 8.282, 24.182], [9.038, 0.633, 22.164], [0.3, 8.279, 24.178], [3.696, 9.848, 20.581], [0.3, 4.47, 22.653], [8.588, 2.413, 19.583], [1.955, 4.194, 18.691], [7.206, 4.784, 20.444], [5.553, 8.603, 22.366], [8.239, 2.923, 17.011], [2.049, 5.883, 22.172], [0.299, 9.81, 20.484], [0.033, 3.348, 18.926], [7.298, 3.029, 24.18], [7.3, 9.72, 22.648], [9.047, 3.357, 22.364], [9.214, 0.546, 20.025], [9.049, 8.603, 22.363], [0.299, 9.719, 22.649], [7.295, 0.587, 24.122], [8.923, 10.34, 18.15], [6.252, 8.558, 14.699], [0.427, 7.106, 19.891], [9.046, 1.883, 23.75], [5.548, 3.357, 22.366], [1.976, 5.748, 20.031], [5.552, 5.886, 22.174], [5.531, 4.894, 18.327], [7.386, 8.538, 16.394], [9.032, 7.298, 16.048], [0.574, 6.551, 16.547], [3.802, 0.584, 24.12], [2.052, 3.354, 22.361], [0.3, 3.027, 24.173], [9.122, 6.273, 19.962], [5.547, 0.634, 22.162], [3.801, 8.278, 24.178], [7.188, 3.384, 14.936], [2.05, 8.604, 22.363], [7.389, 10.036, 20.346], [5.552, 7.133, 23.76], [5.783, 2.434, 18.882], [5.691, 6.127, 19.988], [5.548, 1.88, 23.75], [9.092, 4.839, 18.572], [3.9, 4.939, 20.435], [0.292, 0.586, 24.12], [7.304, 3.657, 18.699], [3.44, 1.936, 19.789], [2.064, 0.474, 20.052], [1.739, 0.581, 15.483], [8.973, 7.492, 18.09], [7.371, 7.345, 20.094], [7.297, 5.837, 24.138], [9.049, 7.134, 23.759], [3.797, 3.026, 24.18], [3.8, 4.47, 22.654], [2.047, 0.631, 22.168], [8.761, 5.118, 15.75], [3.8, 5.836, 24.129], [2.765, 6.989, 18.701], [1.989, 10.255, 18.231], [5.085, 10.04, 15.047], [10.272, 8.943, 16.038], [5.505, 7.483, 18.45], [2.891, 8.53, 16.44], [1.454, 9.068, 14.613], [2.888, 5.561, 16.226], [8.194, 7.736, 14.137], [5.633, 10.08, 18.078], [0.964, 4.604, 15.025], [0.972, 8.33, 18.112], [5.375, 0.619, 19.962], [9.6, 2.702, 14.999], [0.468, 1.805, 20.068], [1.735, 6.893, 14.356], [3.628, 2.44, 16.912], [0.46, 2.306, 17.284], [9.883, 0.693, 16.309], [1.545, 5.907, 15.495], [1.874, 2.758, 15.688], [3.802, 10.616, 16.713], [8.565, 3.605, 15.66]]}, "run_times": ["melt and quench of 2 cells with the learned potential PET-MAD, 64 runs (166 atoms): 2,109 to 5,119 s each on 4 vCPUs (AMD EPYC, Intel Xeon).", "r²SCAN relaxation, 128 runs (166 atoms): 110 to 1,414 s each on 16 vCPUs (AMD EPYC, Intel Xeon).", "HSE06 single point, 4 runs (166 atoms): 738 to 1,141 s each on 16 vCPUs (Intel Xeon)."]}